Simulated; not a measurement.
{"formula": "AgGaS2", "space_group": "I-42d", "property": "point defect", "of": {"defect": "interstitial Ga"}, "method": {"name": "HSE06 supercell at one k-point, with the atoms held where r²SCAN left them after a search in PBEsol, and corrected for its size", "program": "VASP 6.6.1, with our DFT code for the band gap and the permittivities, and pydefect 0.10.1 for the correction", "known_error": "This sort of defect wasn't checked systematically, but donors' levels deeper than 0.1 eV were 0.3 eV from measured ones on average, and anion vacancies' 0.5 eV."}, "notes": ["Charges from +3 to +1 were calculated, in a supercell of 48 atoms whose images lie 10.5 Å apart. There, at one mean-value k-point, away from Γ, VASP relaxed nine defect structures with PBEsol, and then, with r²SCAN, the best at each charge that the defect held. A relaxation stops, often at its first step in the second functional, once it is predicted to gain under 4 meV more in the first or 8 meV in the second, and that gain is counted. One that runs out of steps may have up to 50 meV left. The size correction (after Kumagai and Oba) uses a static permittivity of 9.0 to 9.1 by axis.", "Only its likeliest places were calculated, so a lower one may have been missed. Only the nearest neighbours are listed, so longer bonds may be left out.", "The remaining notes are on the crystal's structure and ground state.", "r²SCAN puts Cu's and Ag's filled d levels too high, so such a compound's gap is typically 0.6 to 1.1 eV too narrow, and can close."], "caution": "Some of these results are doubtful; see the notes after them.", "values": {"host_band_gap_eV": 2.25, "stable_charges": null, "transition_levels": [{"charges": "+3/+1", "above_valence_band_eV": 0.58, "below_conduction_band_eV": 1.67}, {"charges": "+1/0", "above_valence_band_eV": null, "below_conduction_band_eV": null}]}, "structure": {"cell": {"a": 5.756, "c": 10.391}, "sites": [["Ag", "4a", 0, 0, 0], ["Ga", "4b", 0, 0, 0.5], ["S", "8d", 0.2893, 0.25, 0.125]], "relaxed_in": "r²SCAN", "starting_structure": "a measured one from the Crystallography Open Database"}, "ground_state": {"method": "r²SCAN", "program": "our DFT code", "energy_above_hull_meV_per_atom": 0, "magnetic_order": "none"}, "notes_on_the_results": {"notes": ["VASP then ran HSE06 on three of the defect's structures and on the perfect cell, with the atoms held. Those are the states that were stable in r²SCAN or might become so, and the hybrid hasn't tested any other charge. The valence-band top is the perfect cell's highest level, moved by r²SCAN's step from its k-point to the true top, and the gap of 2.2 eV is HSE06's by our DFT code.", "The study in r²SCAN has these doubts. No charge more negative than +1 was calculated. The defect may rearrange again to take more carriers, so which of those are stable isn't known. The hybrid ran only on its structures, so a level beside a charge of 0 isn't settled here either.", "As the Fermi level rises through the gap, the defect's charge seems to go from +3 to +1, then 0. (+3/+1) lies 0.58 eV above the valence-band top and 1.67 eV below the conduction-band bottom. It takes more than one electron at once, but there the charge +2 lies 0.02 eV higher, so near that a negative U isn't shown. (+1/0) is shallow: no supercell had that charge, and a hydrogen-like model with a calculated band mass of 0.19 free-electron masses binds it by roughly 0.032 eV. No negative state was found to be stable in the gap.", "Counting from the valence-band top, the study from r²SCAN's energies, in the same gap, has (+3/+1) at 0.50 eV; (+1/0) shallow, about 0.032 eV from the conduction-band bottom by a hydrogen-like model. Not all of that study's levels are settled.", "At a charge of +3, it has 4 S at 2.32 to 2.41 Å and 1 Ag at 2.65 Å. At a charge of +1, it has 2 S at 2.50 to 2.57 Å, 2 Ag at 2.64 Å and 1 Ga at 2.99 Å, and one Ag atom has moved 1.1 Å away from it.", "No run was made at a charge of 0, so a deeper state there isn't ruled out. No run was made at a negative charge, since the search stops where PBEsol shows no level of the defect's own for more electrons, so such a state isn't ruled out."]}, "run_times": {"this_property": ["Our DFT code, r²SCAN single point (8 atoms, 75 k-points): 6 s on 4 vCPUs (AMD EPYC).", "Our DFT code, HSE06 single point with band energies (8 atoms, 75 k-points, bands at 1 k-point): 32 s on 16 vCPUs (AMD EPYC).", "Our DFT code, r²SCAN single point with band energies (8 atoms, 5×5×5 k-mesh, bands at 4 k-points): 8 s on 4 vCPUs (AMD EPYC).", "Our DFT code, r²SCAN DFPT Γ-point phonons, permittivity and Born charges with their ground state (8 atoms, 5×5×5 k-mesh, further k-points of its own for the field's response): 34 s on 16 vCPUs (AMD EPYC).", "pydefect, finite-size charge corrections, 15 runs: 2 to 3 s each on 4 vCPUs, summing to 35 s.", "Its runs, timed or not, include those on the perfect crystal, and the semilocal search for the defect's structures."]}}